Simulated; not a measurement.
{"formula": "SrMgCu2Zn", "space_group": "Imm2", "property": "plasma frequency and Fermi velocity", "method": {"name": "r²SCAN", "program": "The DFT code and BoltzTraP2 26.3.1", "known_error": "In our tests on 28 metals, its plasma frequencies missed the measured ones by 13% in the median and were mostly too high, most of all in the magnets Fe and FeSn, at 1.7 and 2.6 times the measured."}, "notes": ["BoltzTraP2 interpolated the bands from 331 irreducible k-points. The sums over the Fermi surface are at 300 K, without spin–orbit coupling. The plasma frequency is Drude's, unscreened. All electrons are taken to have one mean free path λ, which isn't calculated. Correlations that make electrons heavier are left out."], "values": {"plasma_frequency_eV": 5.47, "rms_fermi_velocity_1e5_m_per_s": 6.96, "resistivity_times_mean_free_path_1e-16_ohm_m2": 12.6, "lowest_plasma_frequency_eV": 5.41, "highest_plasma_frequency_eV": 5.59, "resistivity_times_mean_free_path_along_best_axis_1e-16_ohm_m2": 11.6, "resistivity_times_mean_free_path_along_worst_axis_1e-16_ohm_m2": 14.0}, "structure": {"cell": {"a": 4.053, "b": 4.272, "c": 11.619}, "sites": [["Sr", "2a", 0, 0, 0], ["Mg", "2b", 0, 0.5, 0.2418], ["Cu", "2a", 0, 0, 0.6012], ["Cu", "2b", 0, 0.5, 0.7396], ["Zn", "2a", 0, 0, 0.3828]], "relaxed_in": "r²SCAN", "starting_structure": "a calculated one from the Alexandria database"}, "ground_state": {"method": "r²SCAN", "program": "dft", "energy_above_hull_meV_per_atom": 113, "magnetic_order": "none"}, "notes_on_the_results": {"notes": ["The plasma frequency is 5.59 eV along b, 5.41 along c and 5.41 along a, with a root mean square of 5.47. On their own k-mesh, these sums have 0.48 states per eV and atom at the Fermi level.", "The resistivity times λ is 11.6 × 10⁻¹⁶ Ω m² along b, 12.3 along a and 14.0 along c, with a harmonic mean of 12.6."]}, "run_times": {"this_property": ["r²SCAN single point with band energies, 3 runs (5 atoms, 480 k-points): from 16 s (bands at 143 k-points) to 63 s (bands at 320 k-points) on 4 vCPUs, summing to 2.0 min.", "BoltzTraP2, band interpolation and Boltzmann transport, 2 runs (5 atoms, 5 bands): 12 s (143 irreducible k-points) and 14 s (331 irreducible k-points) on 4 vCPUs (AMD EPYC).", "Together these used 9.9 vCPU-minutes."]}}